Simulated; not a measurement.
{"formula": "Na2[B(OH)4]Cl", "space_group": "P4/nmm", "property": "spin–orbit splittings at the band edges", "method": {"name": "r²SCAN with spin–orbit coupling", "program": "dft", "known_error": "In our tests on 11 semiconductors with no atom heavier than tellurium, r²SCAN's split-off energies were typically 5% under the measured ones (in Carrier and Wei, arXiv:cond-mat/0403409), while its gaps are usually too narrow, and its spin splittings have had only one test against measurement (Sakano et al., arXiv:1205.3005)."}, "notes": ["The bands, and so the gap, were made self-consistent with spin–orbit coupling, with no atom moved.", "The crystal has an inversion, which with time reversal keeps every level twofold, so no band's spins are split.", "The remaining notes are on the crystal's structure and ground state.", "The gap in r²SCAN is typically 20 to 30% too narrow, by our tests."], "structure": {"origin_choice": 2, "cell": {"a": 7.222, "c": 4.799}, "sites": [["Na", "4d", 0, 0, 0], ["H", "8i", 0.25, 0.0195, 0.4348], ["B", "2b", 0.75, 0.25, 0.5], ["O", "8i", 0.25, 0.5871, 0.3125], ["Cl", "2c", 0.25, 0.25, 0.7627]], "relaxed_in": "r²SCAN", "starting_structure": "a measured one from the Crystallography Open Database"}, "values": {"r²SCAN_gap_without_the_coupling_eV": 5.53, "r²SCAN_gap_with_the_coupling_eV": 5.53, "valence_top_at": "Γ", "conduction_bottom_at": "Γ", "valence_spin_splitting_meV": 0, "valence_spin_splitting_coefficient_α_eV_Å": 0, "conduction_spin_splitting_meV": 0, "conduction_spin_splitting_coefficient_α_eV_Å": 0}, "ground_state": {"method": "r²SCAN", "program": "dft", "energy_above_hull_meV_per_atom": 0, "magnetic_order": "none"}, "notes_on_the_results": {"notes": ["Without the coupling, neither edge is a threefold level that lies clear of the other bands, so no split-off energy is given."]}, "run_times": {"this_property": ["r²SCAN+SOC single point with band energies (24 atoms, 48 k-points, with a search for the band edges over many further k-points): 12 s on 16 vCPUs (AMD EPYC)."]}}